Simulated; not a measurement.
{"formula": "Li6RuH8", "space_group": "Fm-3m", "property": "orbital make-up of the electronic states", "method": {"name": "r²SCAN, with Löwdin's projections of the states", "program": "our DFT code", "known_error": "In our tests on 61 crystals, our DFT code and VASP agreed within 0.05 eV on a centre and 1 point on a share nine times in ten, but another choice of orbitals often changes a share by 10 to 60% of itself, and typically moves a centre by 0.1 eV, or by 0.3 for an early metal's d and 0.7 for a metal's p."}, "notes": ["Our DFT code projects the states on free atoms' orbitals, made orthogonal by Löwdin's method, and our own script averages over energy, so counts and shares are approximate.", "A shell's centre is the mean energy of the middle 80% of its filled states, over all its element's atoms, and its marks are the means around their 10% and 90% points. Its count includes its share of the bonds, so a formally empty shell has one too.", "Energies are from the valence-band top, and states are counted down to −12 eV. A shell may have gaps between its marks, so its centre is a mean and needn't be a level. Weight in a distant band can pull a mark far out, and the centre too.", "The shares of the highest filled and the lowest empty state are means over any states that are degenerate with them. Those within 0.3 eV can differ, since a flatter band nearby can outweigh that state.", "The remaining notes are on the crystal's structure and ground state.", "The gap in r²SCAN is typically 20 to 30% too narrow, by our tests."], "caution": "Some of these results are doubtful; see the notes after them.", "structure": {"cell": {"a": 7.953}, "sites": [["Li", "24d", 0, 0.25, 0.25], ["Ru", "4a", 0, 0, 0], ["H", "8c", 0.25, 0.25, 0.25], ["H", "24e", 0.2173, 0, 0]], "relaxed_in": "r²SCAN", "starting_structure": "a calculated one, made by putting other elements into a structure from the Materials Project or the Crystallography Open Database and relaxing it with the learned potential PET-OMat"}, "values": {"filled_shells": {"Ru 4d": {"electrons_per_atom": 7.7, "centre_eV": -1.42, "lower_mark_eV": -4.6, "upper_mark_eV": -0.2}, "H 1s": {"electrons_per_atom": 1.4, "centre_eV": -3.42, "lower_mark_eV": -5.4, "upper_mark_eV": -1.5}}, "shares_within_0.3_eV_of_the_valence_band_top_percent": {"Ru 4d": 83, "H 1s": 15, "the rest": 2}, "shares_within_0.3_eV_of_the_conduction_band_bottom_percent": {"Ru 4d": 40, "H 1s": 17, "the rest": 43}, "shares_of_the_highest_filled_state_percent": {"Ru 4d": 86, "H 1s": 13, "the rest": 1}, "shares_of_the_lowest_empty_state_percent": {"Ru 4d": 42, "H 1s": 14, "the rest": 44}}, "ground_state": {"method": "r²SCAN", "program": "our DFT code", "energy_above_hull_meV_per_atom": 13, "magnetic_order": "none"}, "notes_on_the_results": {"notes": ["The rest of the states lies in shells that aren't named, such as most elements' outer s, or in no orbital, as between the atoms. At the conduction-band bottom it is so large that the named shells are a poor description. Most metals' empty p shells aren't projected on, so their neighbours' counts and shares take in part of that weight."]}, "run_times": {"this_property": ["Our DFT code, r²SCAN single point with density of states (15 atoms, 6×6×6 k-mesh, 12×12×12 k-mesh for the density of states): 5 s on 16 vCPUs (Intel Xeon)."]}}